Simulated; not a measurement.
{"formula": "Tl3SbS3", "space_group": "R3m", "property": "point defect", "of": {"defect": "As on S's site"}, "method": {"name": "r²SCAN+rVV10 supercell at one k-point, searched from several starting structures in PBEsol, corrected for its size, and set against HSE06's band edges", "program": "VASP 6.6.1, with our DFT code for the band edges and the permittivity, and pydefect 0.10.1 for the correction", "known_error": "Twenty-four acceptors' levels were 0.26 eV from measured ones on average, and mostly too deep; formation energies were 0.5 eV off for Schottky and Frenkel pairs, nearly all in halides, and a like calculation of neutral oxygen vacancies was 0.8 eV off."}, "notes": ["Charges from +3 to −3 were calculated, in a supercell of 56 atoms whose images lie 12.1 Å apart. There, at one mean-value k-point, away from Γ, VASP relaxed 22 defect structures with PBEsol, and then, with r²SCAN+rVV10, the best at each charge that the defect held. A relaxation stops, often at its first step in the second functional, once it is predicted to gain under 4 meV more in the first or 8 meV in the second, and that gain is counted. One that runs out of steps may have up to 50 meV left. The size correction (after Kumagai and Oba) uses a static permittivity of 18 to 24 by axis.", "The remaining notes are on the crystal's structure and ground state.", "The gap in r²SCAN+rVV10 is typically 20 to 30% too narrow, by our tests.", "With spin–orbit coupling a gap in r²SCAN+rVV10 is usually too narrow, so it needn't be nearer the real one than the gap without."], "caution": "Some of these results are doubtful; see the notes after them.", "values": {"host_band_gap_eV": 1.93, "stable_charges": [2, 1, -1], "further_charges_may_be_stable": true, "transition_levels": [{"charges": "+2/+1", "above_valence_band_eV": 0.29, "below_conduction_band_eV": 1.64}, {"charges": "+1/-1", "above_valence_band_eV": 0.78, "below_conduction_band_eV": 1.15}], "formation_energy_with_fermi_level_at_valence_band_top_eV": {"+3": 0.55, "+2": 0.05, "+1": 0.35, "0": 1.17, "-1": 1.9}, "formation_energy_with_fermi_level_in_mid_gap_eV": 0.94, "growth_for_these_energies": {"favours_the_defect": "most", "chemical_potentials_from_elements_at_0_K_eV": {"As": 0.0, "S": -0.74}, "in_equilibrium_with": ["elemental As", "elemental Sb", "solid Tl₂S from the Materials Project"]}, "unpaired_electrons": {"+2": 1, "+1": 0, "-1": 0}}, "structure": {"cell": {"a": 9.525, "c": 7.39}, "sites": [["Tl", "9b", 0.128, 0.872, 0], ["Sb", "3a", 0, 0, 0.5694], ["S", "9b", 0.13, 0.87, 0.411]], "relaxed_in": "r²SCAN+rVV10", "starting_structure": "a calculated one from the Materials Project"}, "ground_state": {"method": "r²SCAN+rVV10", "program": "our DFT code", "energy_above_hull_meV_per_atom": 0, "magnetic_order": "none"}, "notes_on_the_results": {"notes": ["Aligned by the mean electrostatic potential, HSE06's valence-band top lies 0.17 eV below r²SCAN+rVV10's, and its conduction-band bottom 0.18 eV above r²SCAN+rVV10's, whose gap is 1.58 eV with the supercell's settings. These values leave out spin–orbit coupling, which narrows the ground state's gap by 0.32 eV. Unless it is said below, a deep level stays put while those edges move, so its depth changes by that edge's shift.", "The level (+1/−1) takes more than one electron at once, but there the charge 0 lies 0.05 eV higher, so near that a negative U isn't shown.", "At a charge of −1, it has 1 Sb at 2.57 Å and 3 Tl at 2.99 to 3.01 Å, where S had 1 Sb at 2.44 Å and 3 Tl at 3.03 Å. At a charge of +1, it has 1 S at 2.35 Å and 1 Sb at 2.61 Å, where S had 1 Sb at 2.44 Å, and lies 0.8 Å off the site, and one S atom has moved 0.9 Å towards the defect's site. At a charge of +2, with one unpaired electron and 49% of the atoms' spin on one As, it has 1 S at 2.26 Å and 1 Sb at 2.64 Å, where S had 1 Sb at 2.44 Å, and lies 0.7 Å off the site, and one S atom has moved 0.9 Å towards the defect's site.", "At a charge of +1 the defect can capture an electron from the conduction-band bottom, which frees 1.10 eV. Its luminescence isn't settled, since with the atoms held the charge of 0 didn't stay on the defect, so these numbers are only for information. The atoms then move, by 17.5 amu^½ Å in mass-weighted distance, and give 1.05 eV to phonons, so the emission peaks at 0.06 eV. Of that relaxation, 0.08 eV is the correction for the cell's size, mostly for the ions' polarisation beyond it. The motion and its forces are only those within the cell. By the forces that set off that motion, the phonons' mean energy is 3 meV, and so the Huang–Rhys factor is 305. That makes the band 0.14 eV wide at half its height in the cold, and 0.55 eV at 300 K. The two states' parabolas cross 0.00 eV up, which is the classical barrier to capture without light. Any error in HSE06's gap passes into these energies. This capture is at the level (+1/0), 0.83 eV above the valence-band top and 1.10 eV below the conduction-band bottom. That isn't among the levels above, since the state at a charge of 0 misses being stable by 0.05 eV where it comes nearest. In that state, with one unpaired electron and 49% of the atoms' spin on one As, it has 1 Sb at 2.62 Å and 3 Tl at 3.05 to 3.09 Å, where S had 1 Sb at 2.44 Å and 3 Tl at 3.03 Å.", "That near the valence-band top, and at so high a charge, (+2/+1) may not lie in the gap at all, given the error of the correction for the cell's size.", "With the Fermi level less than 0.03 eV below the conduction-band bottom its energy is below zero, so it would form until it had pushed the Fermi level back.", "At a charge of +3, where it isn't stable, the last carriers may be the band's own, which only so small a cell holds near the defect. Only the nearest neighbours are listed, so longer bonds may be left out."]}, "run_times": {"this_property": ["Our DFT code, r²SCAN single point, 2 runs (7 atoms): 7 s (54 k-points) and 9 s (6×6×6 k-mesh) on 4 vCPUs (AMD EPYC).", "Our DFT code, r²SCAN single point with band energies, 3 runs (7 atoms, 54 k-points): from 7 s (bands at 12 k-points) to 13 s (bands at 62 k-points) on 4 vCPUs (AMD EPYC), summing to 32 s.", "Our DFT code, HSE06 single point with band energies (7 atoms, 54 k-points, bands at 2 k-points): 30 s on 16 vCPUs (AMD EPYC).", "Our DFT code, r²SCAN single point with band energies (7 atoms, 100 k-points, bands at 4 k-points): 7 s on 4 vCPUs (AMD EPYC).", "Our DFT code, r²SCAN DFPT Γ-point phonons, permittivity and Born charges with their ground state (7 atoms, 100 k-points, further k-points of its own for the field's response): 26 s on 16 vCPUs (AMD EPYC).", "pydefect, finite-size charge corrections, 30 runs: 2 to 3 s each on 4 vCPUs (AMD EPYC), summing to 63 s.", "Its runs, timed or not, include those on the perfect crystal, and any on an element, but not those behind its hull of competing phases."]}}